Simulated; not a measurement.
{"formula": "Sr2NiPt4Sn3", "space_group": "P-4m2", "property": "relaxed structure and formation energy", "method": {"name": "r²SCAN", "program": "our DFT code", "known_error": "On magnetic metals in our tests, it missed measured formation enthalpies by 0.08 eV per atom and volumes by 2% on average. Its competing phases and elements may have used any of our builds. Put on one zero, their energies agreed within 0.13 meV per atom in nine of ten, but about one magnetic run in fifty ended in another state."}, "notes": ["A learned potential took the relaxation's first steps, and DFT finished it. No distortion of lower symmetry was looked for, except any that an order of spins or orbitals brings, so the crystal may be unstable against one.", "The values with spin–orbit coupling rest on a further run, with no atom moved and the spins started along c. All the others leave it out. In our tests on six compounds, our DFT code and VASP differed by 0.01 eV per atom on average in the coupling's effect on the formation energy.", "The hull is built from a list of measured and predicted phases of these elements, in the same method. Most of those were relaxed by a learned potential and then loosely by DFT, which in a few left the potential's cell as it was.", "In our tests the cohesive energies of 22 transition metals missed by 0.4 eV per atom on average, and a compound carries its elements' errors in proportion.", "The states at the Fermi level are averaged over about 0.1 eV.", "A label such as Pt1 counts that element's sites, in the structure's order.", "Our list of phases has no other structure of this formula, so none was compared.", "r²SCAN puts grey tin, the reference for Sn, about 0.1 eV per atom too far below white tin, the metal (against the real difference in Mehl et al., arXiv:2010.07168). So a metal's formation energy can be about 0.1 eV too high for each Sn atom, as our fit to measured intermetallics also finds, with a wide scatter. That changes its energy above the hull only where elemental Sn is a competing phase.", "r²SCAN can give a metal moments that are too large, or that the real one lacks, and can choose the wrong order."], "caution": "Some of these results are doubtful; see the notes after them.", "values": {"formation_energy_eV_per_atom": -0.7, "energy_above_hull_meV_per_atom": 89, "cohesive_energy_eV_per_atom": 4.77, "band_gap_eV": 0.0, "states_at_fermi_level_per_eV_per_atom": 0.5, "unenhanced_sommerfeld_coefficient_mJ_per_K2_per_mol_of_atoms": 1.18, "density_g_per_cm3": 10.34, "volume_Å3_per_atom": 22.0, "magnetic_order": "antiferromagnetic", "kind_of_order_is_decided_in_this_method": true, "net_moment_μB_per_formula_unit": 0.0, "formation_energy_with_spin_orbit_eV_per_atom": -0.671, "band_gap_with_spin_orbit_eV": 0.0, "states_at_fermi_level_with_spin_orbit_per_eV_per_atom": 0.52, "dimensions_of_bonding": 3, "is_polar": false, "nearest_neighbours_Å": {"Ni–Pt": 2.63, "Pt–Sn": 2.63, "Sr–Pt": 3.45}, "neighbours": {"Sr": "8 Pt (4 at 3.45 and 4 at 3.56 Å), 2 Ni at 3.46 Å and 6 Sn (2 at 3.46 and 4 at 3.47 Å) [1 more Sn at 4.15 Å]", "Ni": "4 Pt at 2.63 Å, 4 Sn at 3.20 Å and 4 Sr at 3.46 Å [distorted cuboctahedron]", "Pt1 and Pt2": "4 Sn at 2.66 Å, 4 Pt at 3.20 Å and 4 Sr at 3.56 Å", "Pt3": "2 Ni at 2.63 Å, 3 Sn at 2.63 Å and 4 Sr at 3.45 Å", "Sn1": "4 Pt at 2.63 Å, 4 Ni at 3.20 Å and 4 Sr at 3.46 Å", "Sn2": "5 Pt (1 at 2.63 and 4 at 2.66 Å) and 4 Sr at 3.47 Å [1 more Sr at 4.15 Å]"}, "lowest_mixture_of_other_formulas": [{"formula": "SrPt2Sn2", "space_group": "P2_1/m", "share_of_atoms": 0.75, "formation_energy_eV_per_atom": -0.862, "structure_is_from": "OQMD"}, {"formula": "SrPt2", "space_group": "Fd-3m", "share_of_atoms": 0.15, "formation_energy_eV_per_atom": -0.946, "structure_is_from": "the Materials Project"}, {"formula": "Ni", "share_of_atoms": 0.1}], "energy_above_that_mixture_meV_per_atom": 89}, "structure": {"cell": {"a": 4.528, "c": 10.728}, "sites": [["Sr", "2g", 0, 0.5, 0.2435], ["Ni", "1a", 0, 0, 0], ["Pt", "1c", 0.5, 0.5, 0.5], ["Pt", "1d", 0, 0, 0.5], ["Pt", "2g", 0, 0.5, 0.8761], ["Sn", "1b", 0.5, 0.5, 0], ["Sn", "2g", 0, 0.5, 0.6307]], "relaxed_in": "r²SCAN", "before_relaxation": {"source": "a calculated one from the Alexandria database", "space_group": "P-4m2", "cell": {"a": 4.45, "c": 11.263}, "sites": [["Sr", "2g", 0, 0.5, 0.2385], ["Ni", "1a", 0, 0, 0], ["Pt", "1c", 0.5, 0.5, 0.5], ["Pt", "1d", 0, 0, 0.5], ["Pt", "2g", 0, 0.5, 0.8703], ["Sn", "1b", 0.5, 0.5, 0], ["Sn", "2g", 0, 0.5, 0.6343]]}}, "notes_on_the_results": {"notes": ["The formation energy is relative to fcc Sr (ferromagnetic in r²SCAN, unlike the real metal; the moments lower that metal by about 8 meV per Sr atom), ferromagnetic fcc Ni, fcc Pt and grey Sn.", "In its magnetic order, a distortion strains the crystal by up to 0.4% and shifts atoms by up to 0.05 Å, which is averaged out in the structure that is given."]}, "run_times": {"relaxation_and_ground_state": ["The learned potential PET-OMat, first guess at the structure, which DFT may not use (10 atoms): 9 s on 4 vCPUs (AMD EPYC).", "Our DFT code, r²SCAN single point, 8 runs: from 8 s (10 atoms, 144 k-points, light settings) to 60 s (20 atoms, 72 k-points, spin-polarised, light settings) on 4 vCPUs (AMD EPYC), summing to 4.0 min.", "Our DFT code, r²SCAN single point, 7 runs (spin-polarised): from 13 s (20 atoms, 72 k-points, light settings) to 2.7 min (20 atoms, 256 k-points) on 16 vCPUs, summing to 7.2 min.", "Our DFT code, r²SCAN relaxation, 3 runs (spin-polarised): from 33 s (10 atoms, 196 k-points, 7 steps) to 80 s (20 atoms, 80 k-points, 5 steps) on 16 vCPUs (Intel Xeon), summing to 2.8 min.", "Our DFT code, r²SCAN single point with band energies (20 atoms, 256 k-points, bands at 122 k-points, spin-polarised): 5.3 min on 16 vCPUs (Intel Xeon).", "Our DFT code, r²SCAN single point with density of states (20 atoms, 56 k-points, 448-point k-mesh for the density of states, spin-polarised): 49 s on 16 vCPUs (AMD EPYC).", "Our DFT code, r²SCAN+SOC single point with density of states (20 atoms, 56 k-points, 448-point k-mesh for the density of states): 5.7 min on 16 vCPUs (Intel Xeon).", "Together these used 6.1 vCPU-hours."]}}